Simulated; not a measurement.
{"formula": "Tl3LaTm2Se6", "space_group": "C2/m", "property": "band gap", "method": {"name": "HSE06, without phonons or spin–orbit coupling, but for the values that name the coupling", "program": "our DFT code", "known_error": "In our tests on six semiconductors with 4f electrons in the core, HSE06's gap was narrower than the measured one, mostly an edge of absorption, by 0.35 eV on average and by up to 0.6."}, "notes": ["HSE06's band edges were sought on its k-mesh, at points where the ground state's bands lie at or near their edges, and where its own levels pointed to a narrower gap. So a place that symmetry doesn't fix is usually taken from those bands, and is only rough.", "Real 4f levels can lie within the gap, and absorb light below it.", "Coordinates of k are in the reciprocal axes of the conventional cell.", "The remaining notes are on the crystal's structure and ground state.", "Tm is calculated as trivalent, with its 4f electrons held in the core, so their moment and levels are left out. Its PAW file is pslibrary's, regenerated with an added f projector that was set by agreement with VASP.", "Tm's empty 4f level may really lie below the conduction band, and narrow the gap.", "The ground state's values with spin–orbit coupling are our DFT code's without it, plus the changes that VASP finds in r²SCAN, since our DFT code can't add it with our PAW files that hold 4f electrons in the core."], "structure": {"cell": {"a": 7.243, "b": 12.53, "c": 8.037, "beta": 107.45}, "sites": [["Tl", "2a", 0, 0, 0], ["Tl", "4g", 0, 0.3374, 0], ["La", "2d", 0, 0.5, 0.5], ["Tm", "4h", 0, 0.167, 0.5], ["Se", "4i", 0.2177, 0, 0.7035], ["Se", "8j", 0.2443, 0.325, 0.708]], "relaxed_in": "r²SCAN+rVV10", "starting_structure": "a calculated one from the Alexandria database"}, "values": {"band_gap_eV": 1.8, "gap_type": "indirect", "valence_top_at": "zone-boundary point k = (0, 0, 0.5)", "conduction_bottom_at": "near k = (0.36, 0.9, −0.45)", "least_direct_gap_eV": 2.08, "least_direct_gap_at": "zone-boundary point k = (0, 0, 0.5)", "band_gap_with_spin_orbit_eV": 1.71, "least_direct_gap_with_spin_orbit_eV": 1.94}, "ground_state": {"method": "r²SCAN+rVV10", "program": "our DFT code", "energy_above_hull_meV_per_atom": 8, "band_gap_eV": 1.54, "band_gap_with_spin_orbit_eV": 1.45, "magnetic_order_without_4f_moments": "none"}, "notes_on_the_results": {"notes": ["The gap with spin–orbit coupling is HSE06's, less the 0.09 eV that the coupling takes from the gap in VASP's r²SCAN on this structure. That is only an estimate. The least direct gap with it is estimated in the same way. The coupling can't be added in our DFT code, since our PAW files with 4f electrons in the core are only scalar-relativistic."]}, "run_times": {"this_property": ["Our DFT code, HSE06 single point with band energies (12 atoms, 30 k-points, bands at 7 k-points): 4.1 min on 16 vCPUs (Intel Xeon)."]}}